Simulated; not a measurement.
{"formula": "CoBrF", "space_group": "C2/m", "property": "one free layer's structure and bands, and the energy to peel it off the crystal", "method": {"name": "r²SCAN+U+rVV10 (U = 2.3 eV on Co), with HSE06 for the gap that is marked so", "program": "dft", "known_error": "Layers with moments or a Hubbard U are all but untested against measurement, and in our tests of r²SCAN+rVV10 on others its exfoliation energies lay within the wide scatter of measurements for three crystals and 35% under the one measurement for a fourth, the gaps of 11 monolayers were on average a fifth narrower than tunnelling spectra give on a substrate (which itself narrows them), and the ionisation energies of three dichalcogenides were within 0.15 eV of the usual values on a substrate, so that with the narrow gaps their affinities came out 0.4 to 0.6 eV too large, while wide-gap BN's ionisation energy was 1.5 eV too small. Those tests were all without HSE06."}, "notes": ["The gap is called direct or indirect in the zone of the layer's magnetic cell.", "The layer's gap and levels depend on the Hubbard U, and on the program: in our tests on three such layers, two programs' gaps differed by 0.03 to 0.5 eV.", "The layer's values leave out spin–orbit coupling.", "The free layer keeps the order of spins that it has within the crystal, and no other was tried.", "The shortest contact between the crystal's layers is Br–F.", "The layer was relaxed with about 14 Å of vacuum between its images, keeping its symmetry, and wasn't tested for distortions or unstable vibrations. Its cell is converged to about 0.3% by its stress, with any steps made between relaxations in fixed cells.", "The space group and the ground state are the bulk crystal's, as are the sizes of the errors in the later notes, though their warnings about the method hold for the layer too.", "The remaining notes are on the crystal's structure and ground state.", "In our tests on five chlorides and bromides, the gap in r²SCAN with a U was up to 1.5 eV too narrow. We have tested no fluoride, whose gap may be several eV too narrow.", "r²SCAN+U+rVV10 can choose the wrong magnetic order, or give one to a crystal that really has none."], "caution": "Some of these results are doubtful; see the notes after them.", "structure": {"free_layer": {"layer_group_in_its_standard_setting": "p2_1/m11", "cell": {"a": 3.492, "b": 11.441, "gamma": 90.0}, "columns": ["element", "x", "y", "height_Å", "moment_within_its_sphere_μB"], "atoms": [["Co", 0.25, 0.3685, -0.005, 2.58], ["Co", 0.25, 0.8685, -0.005, -2.58], ["Co", 0.75, 0.1315, 0.005, -2.58], ["Co", 0.75, 0.6315, 0.005, 2.58], ["Br", 0.75, 0.4602, -1.597, 0.09], ["Br", 0.75, 0.9602, -1.597, -0.09], ["Br", 0.25, 0.0398, 1.597, -0.09], ["Br", 0.25, 0.5398, 1.597, 0.09], ["F", 0.25, 0.2056, -0.812, -0.02], ["F", 0.25, 0.7056, -0.812, 0.02], ["F", 0.75, 0.2944, 0.812, 0.02], ["F", 0.75, 0.7944, 0.812, -0.02]], "relaxed_in": "r²SCAN+U+rVV10 (U = 2.3 eV on Co)"}, "bulk_crystal": {"cell": {"a": 11.587, "b": 3.484, "c": 5.803, "beta": 110.23}, "sites": [["Co", "4i", 0.2517, 0, 0.2355], ["Br", "4i", 0.3938, 0, 0.6797], ["F", "4i", 0.1747, 0, 0.8617]], "relaxed_in": "r²SCAN+U+rVV10 (U = 2.3 eV on Co)", "starting_structure": "a calculated one from the Alexandria database"}}, "values": {"exfoliation_energy_meV_per_Å2": 14.6, "exfoliation_energy_meV_per_atom": 49, "layer_band_gap_eV": 2.75, "layer_gap_is_direct": true, "layer_valence_top_at": "Γ", "layer_conduction_bottom_at": "Γ", "layer_band_gap_hse06_eV": 3.7, "layer_ionisation_energy_eV": 6.82, "layer_electron_affinity_eV": 4.07, "layer_magnetic_order": "antiferromagnetic", "layer_thickness_between_outermost_nuclei_Å": 3.19, "layer_strain_when_freed_percent": {"least": -1.4, "greatest": 0.2}, "layer_spacing_in_the_crystal_Å": 5.44, "shortest_contact_between_layers_Å": 3.52}, "ground_state": {"method": "r²SCAN+U+rVV10", "program": "dft", "energy_above_hull_meV_per_atom": 65, "magnetic_order": "antiferromagnetic"}, "notes_on_the_results": {"notes": ["Where the edges lie is less sure than the gap, since other valleys may come close.", "In HSE06, by the DFT code, at the same positions and without spin–orbit coupling, the layer's gap is 3.70 eV. The crystal's gap in HSE06 is 3.62 eV.", "The cell given is the layer's magnetic one, with 2 times the area of its chemical cell.", "Its electrons with a Hubbard U keep the orbitals that they fill in the crystal."]}, "run_times": {"this_property": ["r²SCAN+U+rVV10 single point, 6 runs (12 atoms, 70 k-points, spin-polarised): 5 to 18 s each on 16 vCPUs, summing to 58 s.", "r²SCAN+U+rVV10 single point, 2 runs (12 atoms, 14 k-points, spin-polarised, cell with vacuum): 39 to 85 s each on 4 vCPUs (Intel Xeon).", "r²SCAN+U+rVV10 relaxation in a fixed cell, 4 runs (12 atoms, 14 k-points, spin-polarised, cell with vacuum, 4 steps): 12 to 71 s each on 16 vCPUs, summing to 2.1 min.", "r²SCAN+U+rVV10 single point with band energies, 2 runs (12 atoms, 14 k-points, spin-polarised, cell with vacuum): 17 s (bands at 6 k-points) and 22 s (bands at 37 k-points) on 16 vCPUs (AMD EPYC).", "HSE06 single point with band energies (12 atoms, 10 k-points, bands at 1 k-point, spin-polarised, cell with vacuum): 24 s on 32 vCPUs (Intel Xeon).", "HSE06 single point with band energies (12 atoms, 36 k-points, bands at 1 k-point, spin-polarised): 13 s on 16 vCPUs (AMD EPYC).", "Together these used 84 vCPU-minutes."]}}